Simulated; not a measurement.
{"formula": "C13H11NO4", "space_group": "P-1", "property": "electric field gradients and quadrupole couplings", "method": {"name": "r²SCAN+rVV10", "program": "dft", "known_error": "In our tests on 74 crystals, 83 quadrupole couplings of various elements lay typically 10% from the measured ones, and within 25% four times in five, though small ones can be far off."}, "notes": ["The gradients are for atoms at rest. Vzz is the tensor's principal value of largest size. A coupling is the size of eQVzz/h, for the isotope's tabulated quadrupole moment Q (Stone, IAEA, INDC(NDS)-0833, 2021). A site's number counts its element's sites in the structure's order.", "Our tests had no ²H, and no ¹⁴N in a molecule. Where water or a CH₃, NH₃ or NH₄ group turns, a measured coupling is an average, and can be far smaller.", "The remaining notes are on the crystal's structure and ground state.", "In a crystal of molecules, the gap in r²SCAN+rVV10 was typically 35 to 45% narrower than by G₀W₀ in our tests."], "structure": {"cell": {"a": 5.399, "b": 7.153, "c": 14.988, "alpha": 95, "beta": 95.31, "gamma": 111.32}, "sites": [["C", "2i", -0.0177, 0.1611, 0.3725], ["C", "2i", 0.0618, 0.3347, 0.8984], ["C", "2i", 0.1674, 0.7278, 0.6474], ["C", "2i", 0.1671, 0.2136, 0.4569], ["C", "2i", 0.1713, 0.9453, 0.3731], ["C", "2i", 0.2454, 0.2902, 0.966], ["C", "2i", 0.2628, 0.7773, 0.3553], ["C", "2i", 0.3466, 0.7432, 0.7272], ["C", "2i", 0.3958, 0.8857, 0.8043], ["C", "2i", 0.3166, 0.2566, 0.1209], ["C", "2i", 0.3579, 0.3968, 0.1962], ["C", "2i", 0.4744, 0.6031, 0.7283], ["C", "2i", 0.4363, 0.1141, 0.1201], ["H", "2i", 0.0466, 0.2467, 0.8334], ["H", "2i", 0.1338, 0.6926, 0.0805], ["H", "2i", 0.1569, 0.4954, 0.8913], ["H", "2i", 0.144, 0.6062, 0.5945], ["H", "2i", 0.1285, 0.6695, 0.2999], ["H", "2i", 0.267, 0.7033, 0.4158], ["H", "2i", 0.3005, 0.9954, 0.8045], ["H", "2i", 0.2645, 0.5069, 0.1934], ["H", "2i", 0.4359, 0.4924, 0.6692], ["H", "2i", 0.4677, 0.834, 0.3381], ["H", "2i", 0.3999, 0.0051, 0.0611], ["O", "2i", 0.1473, 0.2651, 0.047], ["O", "2i", 0.2235, 0.3435, 0.5204], ["O", "2i", 0.2858, 0.0701, 0.4533], ["O", "2i", 0.4598, 0.2831, 0.9538], ["N", "2i", -0.0026, -0.0095, 0.3241]], "relaxed_in": "r²SCAN+rVV10", "starting_structure": "a measured one from the Crystallography Open Database"}, "values": {"sites": {"C1": {"Vzz_1e21_V_per_m2": -1.77, "asymmetry": 0.06}, "C2": {"Vzz_1e21_V_per_m2": 1.29, "asymmetry": 0.58}, "C3": {"Vzz_1e21_V_per_m2": 3.75, "asymmetry": 0.22}, "C4": {"Vzz_1e21_V_per_m2": -3.84, "asymmetry": 0.47}, "C5": {"Vzz_1e21_V_per_m2": -4.01, "asymmetry": 0.05}, "C6": {"Vzz_1e21_V_per_m2": -4.22, "asymmetry": 0.74}, "C7": {"Vzz_1e21_V_per_m2": 1.17, "asymmetry": 0.28}, "C8": {"Vzz_1e21_V_per_m2": 2.46, "asymmetry": 0.34}, "C9": {"Vzz_1e21_V_per_m2": 3.3, "asymmetry": 0.15}, "C10": {"Vzz_1e21_V_per_m2": -3.86, "asymmetry": 0.45}, "C11": {"Vzz_1e21_V_per_m2": 2.6, "asymmetry": 0.24}, "C12": {"Vzz_1e21_V_per_m2": 3.26, "asymmetry": 0.1}, "C13": {"Vzz_1e21_V_per_m2": 2.78, "asymmetry": 0.23}, "H1": {"Vzz_1e21_V_per_m2": 2.72, "asymmetry": 0.05, "isotope": "2H", "quadrupole_coupling_size_MHz": 0.188, "highest_NQR_line_MHz": 0.144}, "H2": {"Vzz_1e21_V_per_m2": 2.75, "asymmetry": 0.04, "isotope": "2H", "quadrupole_coupling_size_MHz": 0.19, "highest_NQR_line_MHz": 0.145}, "H3": {"Vzz_1e21_V_per_m2": 2.74, "asymmetry": 0.04, "isotope": "2H", "quadrupole_coupling_size_MHz": 0.189, "highest_NQR_line_MHz": 0.144}, "H4": {"Vzz_1e21_V_per_m2": 2.66, "asymmetry": 0.07, "isotope": "2H", "quadrupole_coupling_size_MHz": 0.184, "highest_NQR_line_MHz": 0.141}, "H5": {"Vzz_1e21_V_per_m2": 2.85, "asymmetry": 0.03, "isotope": "2H", "quadrupole_coupling_size_MHz": 0.197, "highest_NQR_line_MHz": 0.149}, "H6": {"Vzz_1e21_V_per_m2": 2.75, "asymmetry": 0.04, "isotope": "2H", "quadrupole_coupling_size_MHz": 0.19, "highest_NQR_line_MHz": 0.145}, "H7": {"Vzz_1e21_V_per_m2": 2.82, "asymmetry": 0.04, "isotope": "2H", "quadrupole_coupling_size_MHz": 0.195, "highest_NQR_line_MHz": 0.148}, "H8": {"Vzz_1e21_V_per_m2": 2.94, "asymmetry": 0.07, "isotope": "2H", "quadrupole_coupling_size_MHz": 0.203, "highest_NQR_line_MHz": 0.156}, "H9": {"Vzz_1e21_V_per_m2": 2.76, "asymmetry": 0.07, "isotope": "2H", "quadrupole_coupling_size_MHz": 0.19, "highest_NQR_line_MHz": 0.146}, "H10": {"Vzz_1e21_V_per_m2": 2.71, "asymmetry": 0.04, "isotope": "2H", "quadrupole_coupling_size_MHz": 0.187, "highest_NQR_line_MHz": 0.142}, "H11": {"Vzz_1e21_V_per_m2": 2.88, "asymmetry": 0.04, "isotope": "2H", "quadrupole_coupling_size_MHz": 0.199, "highest_NQR_line_MHz": 0.152}, "O1": {"Vzz_1e21_V_per_m2": 15.8, "asymmetry": 0.49, "isotope": "17O", "quadrupole_coupling_size_MHz": 9.8, "highest_NQR_line_MHz": 2.82}, "O2": {"Vzz_1e21_V_per_m2": -13.8, "asymmetry": 0.08, "isotope": "17O", "quadrupole_coupling_size_MHz": 8.55, "highest_NQR_line_MHz": 2.56}, "O3": {"Vzz_1e21_V_per_m2": 12.5, "asymmetry": 0.3, "isotope": "17O", "quadrupole_coupling_size_MHz": 7.77, "highest_NQR_line_MHz": 2.29}, "O4": {"Vzz_1e21_V_per_m2": -14.7, "asymmetry": 0.02, "isotope": "17O", "quadrupole_coupling_size_MHz": 9.08, "highest_NQR_line_MHz": 2.72}, "N": {"Vzz_1e21_V_per_m2": -7.35, "asymmetry": 0.18, "Vzz_axis": "at 49° to its shortest bond (to C)", "isotope": "14N", "quadrupole_coupling_size_MHz": 3.63, "highest_NQR_line_MHz": 2.89}}}, "ground_state": {"method": "r²SCAN+rVV10", "program": "dft", "energy_above_hull_meV_per_atom": 227, "magnetic_order": "none"}, "notes_on_the_results": {"notes": ["By Löwdin's projections, N's p orbital along the axis of Vzz holds 1.57 electrons, and the two across it 1.18 each on average. These counts move charge from anions to cations, so they compare only between sites with like neighbours, and to about 0.03 electron. In our tests such counts followed large changes of a gradient, but not always those of about 10%.", "The remaining notes are on the crystal's structure and ground state.", "Its volume ends 10% smaller than in the measured structure from which it began. The calculation leaves out thermal and zero-point expansion."]}, "run_times": {"this_property": ["r²SCAN+rVV10 single point with electric field gradients (58 atoms, 80 k-points): 15 s on 16 vCPUs (AMD EPYC).", "r²SCAN+rVV10 single point (58 atoms, 80 k-points): 24 s on 16 vCPUs (AMD EPYC).", "Together these used 10 vCPU-minutes."]}}